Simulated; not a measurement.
{"molecule": "BCl(NMe2)", "what": "The cross section and rate for the ionisation of chloro(dimethylamido)boron by electrons, with its polarisability, in the gas", "formula": "C2H6BClN", "ligands": {"NMe2": "dimethylamido"}, "about": "Each species is calculated as one molecule in vacuum, in its lowest form found. Molecules are chosen to fill series, and some have never been made.", "series": ["The ions of MCl(NMe2), in the gas", "The ions of B(NMe2)X, in the gas", "The ions of BClX, in the gas", "The ions of BClₙ(NMe2), in the gas", "The ions of BCl₂₋ₙ(NMe2)ₙ, in the gas", "The ions of BCl(NMe2)ₙ, in the gas"], "method": {"structure": "The lowest form found of the neutral, a doublet, from starts that the learned potential OrbMol-v2 proposed. It was relaxed in ωB97X-D3(BJ), in PySCF.", "cross_section": "The binary-encounter-Bethe (BEB) model of Kim and Rudd (Phys. Rev. A 50, 3954), a formula with no fitted constant, on the binding and kinetic energies of Hartree–Fock orbitals from PySCF 2.15.1. Those are in def2-TZVP. The level with the largest share (97%) of the orbital that ωB97X-D3(BJ)'s ion lacks is moved to ωB97M-V's vertical ionisation energy, as is any that lies above that, and the others keep Hartree–Fock's energies, which are often too deep. The rates depend strongly on those levels, so they're rougher than the peak. It's the total over all the ions that a collision gives, but leaves out excitation followed by autoionisation. Orbitals of like energies are listed together. Atoms beyond Ne have that basis uncontracted, and SBKJC core potentials, after Huo and Kim (Chem. Phys. Lett. 319, 576). Ionisation from those cores is left out.", "on_G₀W₀'s_levels": "The same sum, on ωB97X-D3(BJ)'s orbitals in that basis, with their binding energies from PySCF's G₀W₀ (density-fitted, by analytic continuation), and with no level moved. Each estimates a band of the photoelectron spectrum, without spin–orbit coupling, though beyond about 20 eV a real band often breaks up into satellites. Levels that DFT puts deeper than 40 eV only keep DFT's energies, and are marked so. A level's make-up is Löwdin's, in the free atoms' orbitals. Each spin has levels of its own, which only roughly stand for the ion's multiplets.", "dipole_and_polarisability": "ωB97M-V without its VV10 term, in PySCF, with all electrons in x2c-TZVPPall and diffuse functions. The polarisability is the electronic part alone, from the dipole in small static fields."}, "checks_against_measurements": ["On 13 measured peak cross sections of main-group molecules (etchants, CO2 and halides of Si, Ga, Ge and Sn), BEB on Hartree–Fock's levels is off by a mean of 1.54 Å² (20.6%), and it misses the limits that were set beforehand (20% in values, 50% in their differences, and 85% of those with the right sign). Its mean signed error is -9.8%, and its largest is 3.71 Å². Its differences between related molecules are 38% off, and 10 of the 11 that are clearly not zero have the right sign. On those 13, BEB on G₀W₀'s levels is off by 22.7%, and misses the limits too. On 7 more (alcohols, oxides of nitrogen and C2H2), which are too few to judge, the two are off by 12.5% and 20.6%, or 16.1% and 19.5% with a rough value for SiMe4.", "The rates, and the cross sections away from the peak, aren't checked.", "On 240 measured photoelectron bands up to 20 eV, of 50 small closed-shell molecules with no metal (matched in order), G₀W₀ is off by a mean of 0.24 eV (1.6%) and at most 1.0 eV, which passes the limit of 3% that was set beforehand. On 58 measured first bands of closed shells, many with heavy atoms, G₀W₀ is off by a mean of 0.15 eV (1.3%) and at most 0.5 eV, which passes the limit of 3% that was set beforehand. Radicals' aren't checked.", "On 16 measured polarisabilities (of hydrides, halides, three metallocenes and OsO4), ωB97M-V is off by a mean of 0.31 Å³ (3.6%), which passes the limit of 6% that was set beforehand, as do its trends. It had no case like this one, so this counts as unchecked."], "vertical_ionisation_energy_eV": {"ωB97M-V": 7.73, "PBE0-D3(BJ)": 7.95, "r²SCAN-D4": 7.99, "B2GP-PLYP-D3(BJ)": 7.83, "CCSD(T)": 7.85}, "Hartree–Fock_orbitals_[binding_eV,kinetic_eV,electrons]": [[9.1, 27.9, 1, "moved to the ionisation energy"], [10.5, 37.5, 1], [10.8, 39.0, 1], [12.4, 24.0, 1], [13.0, 23.6, 3], [14.5, 33.9, 3], [14.8, 33.5, 1], [15.3, 27.7, 2], [15.7, 27.8, 1], [16.4, 26.4, 1], [17.2, 33.5, 2], [17.5, 26.7, 2], [19.1, 35.0, 2], [24.3, 39.9, 2], [26.5, 37.2, 2], [29.8, 16.1, 2], [33.6, 48.0, 2], [208.0, 296.8, 2], [306.5, 435.9, 4], [423.9, 601.8, 2]], "BEB_cross_section_Å²": {"8 eV": 0.0354, "10 eV": 0.309, "12 eV": 0.696, "15 eV": 1.69, "20 eV": 4.3, "30 eV": 8.26, "50 eV": 11.6, "70 eV": 12.3, "100 eV": 12.0, "200 eV": 9.46, "500 eV": 5.52, "1000 eV": 3.34}, "its_peak": {"eV": 74, "Å²": 12.3}, "BEB_rate_coefficient_for_Maxwellian_electrons_m³_per_s": {"kT = 2 eV": {"value": 4.3e-16, "with_the_methods'_highest_and_lowest_ionisation_energies": [3.8e-16, 4.3e-16]}, "kT = 3 eV": {"value": 2.8e-15, "with_the_methods'_highest_and_lowest_ionisation_energies": [2.6e-15, 2.8e-15]}, "kT = 5 eV": {"value": 1.6e-14, "with_the_methods'_highest_and_lowest_ionisation_energies": [1.6e-14, 1.6e-14]}, "kT = 10 eV": {"value": 8.4e-14, "with_the_methods'_highest_and_lowest_ionisation_energies": [8.3e-14, 8.4e-14]}}, "on_G₀W₀'s_levels": {"G₀W₀_levels_[binding_eV,kinetic_eV,electrons,make-up]": [[8.1, 28.2, 1, "46% B 2p, 25% B 2s"], [10.0, 39.1, 2, "55% N 2p"], [11.9, 24.4, 1, "89% Cl 3p"], [12.3, 24.0, 2, "80% Cl 3p"], [12.5, 23.2, 1, "75% Cl 3p"], [13.8, 34.5, 4, "43% C 2p, 26% H 1s"], [14.6, 28.4, 2, "59% C 2p, 38% H 1s"], [14.9, 27.9, 1, "47% Cl 3p, 21% C 2p"], [15.3, 27.1, 1, "48% Cl 3p"], [16.1, 34.6, 2, "41% C 2p, 29% N 2p"], [16.3, 27.0, 2, "48% C 2p, 23% H 1s"], [17.6, 35.3, 2, "32% C 2p, 30% N 2p"], [21.7, 41.1, 2, "26% H 1s, 25% C 2s"], [23.6, 38.4, 2, "47% C 2s, 30% H 1s"], [25.3, 16.5, 2, "76% Cl 3s"], [28.7, 48.7, 2, "46% N 2s, 20% C 2s"], [187.5, 296.3, 2, "99% B 1s", "DFT's"], [280.5, 435.5, 4, "99% C 1s", "DFT's"], [392.8, 601.3, 2, "100% N 1s", "DFT's"]], "BEB_cross_section_Å²": {"10 eV": 0.224, "12 eV": 0.691, "15 eV": 1.98, "20 eV": 5.0, "30 eV": 9.36, "50 eV": 12.9, "70 eV": 13.6, "100 eV": 13.1, "200 eV": 10.3, "500 eV": 5.95, "1000 eV": 3.59}, "its_peak": {"eV": 72, "Å²": 13.6}, "BEB_rate_coefficient_for_Maxwellian_electrons_m³_per_s": {"kT = 2 eV": 4.2e-16, "kT = 3 eV": 3e-15, "kT = 5 eV": 1.9e-14, "kT = 10 eV": 9.5e-14}, "agreement": "Its first level, at 8.13 eV, is 5% above ωB97M-V's vertical ionisation energy. Its peak is 10% above that on Hartree–Fock's levels, and its rate at kT = 3 eV is 8% above theirs."}, "in_ωB97M-V": {"dipole_moment_D": 2.9, "mean_polarisability_Å³": 9.94}, "atoms_in_ωB97X-D3(BJ)_Å": "B 0.000 0.000 0.000; Cl 0.609 1.648 0.030; C -1.769 0.275 1.770; N -1.022 -0.496 0.783; C -1.451 -1.884 0.679; H -1.657 -0.173 2.763; H -2.834 0.286 1.514; H -1.402 1.299 1.800; H -2.507 -1.937 0.392; H -0.853 -2.397 -0.072; H -1.330 -2.394 1.641", "run_times": ["ωB97X-D3(BJ) relaxations of a neutral species, with its vibrations, and its single points in four functionals and with spin–orbit coupling, and its ions at that structure, its Hartree–Fock orbitals and its dipole in small fields, in PySCF (11 atoms): 784 s on 4 vCPUs (AMD EPYC).", "ωB97X-D3(BJ) single points of a neutral and its cation, with the neutral's Hartree–Fock orbitals and G0W0 levels, in PySCF (11 atoms): 86 s on 4 vCPUs (AMD EPYC)."]}